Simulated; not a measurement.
{"formula": "In2Ga5Sn2", "space_group": "C2/m", "property": "plasma frequency and Fermi velocity", "method": {"name": "r²SCAN", "program": "The DFT code and BoltzTraP2 26.3.1", "known_error": "In our tests on 28 metals, its plasma frequencies missed the measured ones by 13% in the median and were mostly too high, most of all in the magnets Fe and FeSn, at 1.7 and 2.6 times the measured."}, "notes": ["BoltzTraP2 interpolated the bands from 8878 irreducible k-points. The sums over the Fermi surface are at 300 K, without spin–orbit coupling. The plasma frequency is Drude's, unscreened. All electrons are taken to have one mean free path λ, which isn't calculated. Correlations that make electrons heavier are left out.", "The remaining notes are on the crystal's structure and ground state.", "r²SCAN puts grey tin, the reference for Sn, about 0.1 eV per atom too far below white tin, the metal (against the real difference in Mehl et al., arXiv:2010.07168). So a metal's formation energy can be about 0.1 eV too high for each Sn atom, as our fit to measured intermetallics also finds, with a wide scatter. That changes its energy above the hull only where elemental Sn is a competing phase."], "values": {"plasma_frequency_eV": 6.01, "rms_fermi_velocity_1e5_m_per_s": 9.06, "resistivity_times_mean_free_path_1e-16_ohm_m2": 13.5, "lowest_plasma_frequency_eV": 5.44, "highest_plasma_frequency_eV": 6.7, "resistivity_times_mean_free_path_along_best_axis_1e-16_ohm_m2": 11.4, "resistivity_times_mean_free_path_along_worst_axis_1e-16_ohm_m2": 15.6}, "structure": {"cell": {"a": 15.873, "b": 6.663, "c": 9.415, "beta": 126.43}, "sites": [["In", "4i", 0.1465, 0, 0.6183], ["In", "4i", 0.3899, 0, 0.9592], ["Ga", "4e", 0.25, 0.25, 0], ["Ga", "8j", 0.0414, 0.1993, 0.7576], ["Ga", "8j", 0.1509, 0.3009, 0.3644], ["Sn", "2a", 0, 0, 0], ["Sn", "2d", 0, 0.5, 0.5], ["Sn", "4i", 0.2482, 0, 0.271]], "relaxed_in": "r²SCAN", "starting_structure": "a calculated one from the Alexandria database"}, "ground_state": {"method": "r²SCAN", "program": "dft", "energy_above_hull_meV_per_atom": 108, "magnetic_order": "none"}, "notes_on_the_results": {"notes": ["The plasma frequency is 6.70 eV at 5° from c, 5.81 at 5° from the normal to the bc plane and 5.44 along b, with a root mean square of 6.01. On their own k-mesh, these sums have 0.37 states per eV and atom at the Fermi level.", "The resistivity times λ is 11.4 × 10⁻¹⁶ Ω m² at 9° from c, 14.4 at 9° from the normal to the bc plane and 15.6 along b, with a harmonic mean of 13.5."]}, "run_times": {"this_property": ["r²SCAN single point with band energies, 17 runs (18 atoms, 120 k-points): from 13 s (bands at 57 k-points) to 4.7 min (bands at 1,150 k-points) on 16 vCPUs, summing to 34 min.", "BoltzTraP2, band interpolation and Boltzmann transport, 5 runs (18 atoms): from 6 s (7 bands, 57 irreducible k-points) to 66 s (8 bands, 3,116 irreducible k-points) on 4 vCPUs (Intel Xeon), summing to 1.8 min.", "BoltzTraP2, band interpolation and Boltzmann transport (18 atoms, 8 bands, 8,878 irreducible k-points): 3.3 min on 32 vCPUs (Intel Xeon).", "Together these used 11 vCPU-hours."]}}